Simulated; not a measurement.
{"formula": "SrAg8Te6", "space_group": "R-3", "property": "plasma frequency and Fermi velocity", "method": {"name": "r²SCAN+rVV10", "program": "The DFT code and BoltzTraP2 26.3.1", "known_error": "In our tests on 28 metals, its plasma frequencies missed the measured ones by 13% in the median and were mostly too high, most of all in the magnets Fe and FeSn, at 1.7 and 2.6 times the measured."}, "notes": ["BoltzTraP2 interpolated the bands from 270 irreducible k-points. The sums over the Fermi surface are at 300 K, without spin–orbit coupling. The plasma frequency is Drude's, unscreened. All electrons are taken to have one mean free path λ, which isn't calculated. Correlations that make electrons heavier are left out."], "structure": {"cell": {"a": 7.669, "c": 23.465}, "sites": [["Ag", "6c", 0, 0, 0.4357], ["Ag", "18f", 0.0287, 0.2589, 0.1385], ["Sr", "3a", 0, 0, 0], ["Te", "18f", 0.005, 0.297, 0.2578]], "relaxed_in": "r²SCAN+rVV10", "starting_structure": "a calculated one from the Alexandria database"}, "values": {"plasma_frequency_eV": 2.35, "rms_fermi_velocity_1e5_m_per_s": 3.06, "resistivity_times_mean_free_path_1e-16_ohm_m2": 29.1, "lowest_plasma_frequency_eV": 1.79, "highest_plasma_frequency_eV": 2.58, "resistivity_times_mean_free_path_along_best_axis_1e-16_ohm_m2": 24.6, "resistivity_times_mean_free_path_along_worst_axis_1e-16_ohm_m2": 45.5}, "ground_state": {"method": "r²SCAN+rVV10", "program": "dft", "energy_above_hull_meV_per_atom": 70, "magnetic_order": "none"}, "notes_on_the_results": {"notes": ["The plasma frequency is 2.58 eV in the ab plane and 1.79 along c, with a root mean square of 2.35. On their own k-mesh, these sums have 0.60 states per eV and atom at the Fermi level.", "The resistivity times λ is 24.6 × 10⁻¹⁶ Ω m² in the ab plane and 45.5 along c, with a harmonic mean of 29.1.", "The remaining notes are on the crystal's structure and ground state.", "The ground state's Fermi level lies about 0.6 eV below a gap of about 1.0 eV, with 2 holes between them for every 15 atoms."]}, "run_times": {"this_property": ["r²SCAN+rVV10 single point with band energies, 5 runs (15 atoms, 100 k-points): from 11 s (bands at 36 k-points) to 2.2 min (bands at 320 k-points) on 16 vCPUs, summing to 4.4 min.", "BoltzTraP2, band interpolation and Boltzmann transport, 3 runs (15 atoms, 5 bands): from 2 s (36 irreducible k-points) to 3 s (270 irreducible k-points) on 4 vCPUs (AMD EPYC), summing to 8 s.", "Together these used 71 vCPU-minutes."]}}